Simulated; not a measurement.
{"formula": "La3CuSiSe7", "space_group": "P6_3", "property": "barrier to an ion's migration", "of": {"ion": "Cu", "charge": 1, "mechanism": "interstitial", "path": "the easiest"}, "method": {"name": "r²SCAN+rVV10 in a supercell, on paths from nudged elastic bands in the learned potential PET-MAD", "program": "The DFT code, with UPET 0.3.1 and ASE 3.30 for the paths", "known_error": "For insulators' own interstitials we have compared only four barriers with measurements, and plain r²SCAN was 0.2 to 0.4 eV too low for F in three fluorites, and 0.06 for Ag in AgBr."}, "notes": ["The barrier is the least energy, above the lowest form of one isolated interstitial, at which the hops that were found join into an endless path. The energy to make the interstitial, its binding to other defects, and zero-point motion are left out.", "The supercell has 48 atoms and repeats every 10.7 Å, with the crystal's lattice held. The interstitial is made by adding Cu⁺, against a uniform background charge, so no polaron goes with it.", "The potential's own figures, the hops' lengths and the size corrections come from structures that the learned potential PET-MAD relaxed and DFT didn't. The potential was trained on r²SCAN, and has no notion of charge.", "Each energy has its own size correction, for the strain between the defect and its periodic copies, which the potential finds in a cell of 288 atoms.", "The limiting hop is that of DFT's path, and needn't be the one that sets the potential's own barrier.", "The search follows a limited number of forms and hops, and can miss a lower path.", "Fixed settings of the search for hops, unless a run says otherwise: BFGS relaxes the defect's forms to 0.015 eV/Å or for 150 steps, whichever comes first. Each hop is first relaxed halfway along, in up to 5 of the roomiest ways past the atoms in between. Only hops that may bear on a barrier, and a few more, get a band, by one of those ways. Another way gets one only if its middle lies below that band's top, so a lower way can be missed. A band starts with 5 to 9 images between its ends, and has springs of 1 eV/Å² and the improved tangent. FIRE moves it to 0.3 eV/Å or for 25 steps, and then, with its top image climbing and looser limits for the others, to 0.04 eV/Å or for 80 steps. A band that passes a resting place is split there. A top image that hasn't settled is then moved on its own, by BFGS. A hop is given up if its ends relax to other places, if over 0.12 eV/Å is left on its top image, or if an atom jumps over 2.2 Å between images. In a larger cell BFGS relaxes each form and saddle to 0.01 eV/Å or for 110 steps, with a saddle kept from moving along its unstable mode, or along its band if none is found. It counts as lost there if its fastest atom's distance to one of its 4 nearest neighbours changes by over 0.3 Å. Any band still running 120 minutes into the search is stopped, and so is any relaxation at 180 minutes.", "Fixed settings of the denser bands in PET-MAD: up to 12 hops that still have no saddle, and may decide the easiest path or the barrier that was asked for, get such bands from two starts, and keep the lower. Those have 7 to 35 images between their ends, whatever number the run has set, and springs of 5 eV/Å². FIRE moves them whole for up to 250 steps, and only then do their top images climb, by BFGS. They are given up 220 minutes into the search, and in this potential the search's other two limits on time are 180 minutes longer than usual.", "Fixed settings of DFT's correction of a hop: it takes up to 10 quasi-Newton steps, which start from the potential's force constants and move no atom over 0.2 Å. They end once the next is predicted to change the energy by under 0.02 eV, or 0.06 after the last that is allowed, and that change is added. A saddle whose first forces reach 0.15 eV/Å (rms) is also tested by a step off it, if any step is left.", "The remaining notes are on the crystal's structure and ground state.", "r²SCAN+rVV10 puts Cu's and Ag's filled d levels too high, so such a compound's gap is typically 0.6 to 1.1 eV too narrow, and can close."], "values": {"barrier_eV": 0.16, "path_crosses_the_crystal": "along c", "hops_calculated_in_DFT": [{"between": "form A and form A", "atoms_move_by_Å": [1.8, 1.5], "saddle_above_the_lowest_form_eV": 0.16}, {"between": "form A and form A", "atoms_move_by_Å": [1.8, 1.5], "saddle_above_the_lowest_form_eV": 0.17}, {"between": "form A and form A", "atoms_move_by_Å": [1.8, 1.5], "saddle_above_the_lowest_form_eV": 0.17}], "energy_above_the_lowest_form_eV": {"form B": 0.0, "form C": 0.02, "form A": 0.03, "form D": 0.1}, "neighbours_of_the_ion_that_moves_farthest": {"at_the_limiting_saddle": "3 Se at 2.39 to 2.54 Å and 1 La at 3.05 Å", "nearest_other_atom_there": "Cu at 2.40 Å", "nearest_Se_there_had_they_not_moved": "2.32 to 2.61 Å", "nearest_Se_when_it_is_on_its_lattice_site": "3 at 2.37 Å"}, "size_correction_in_the_barrier_eV": 0.02, "by_the_learned_potential_alone": {"barrier_eV": 0.03, "energies_along_the_limiting_hop_without_size_correction_eV": [0.01, 0.01, 0.02, 0.03, 0.01, 0.01, 0.0], "limiting_hop_bows_by_Å": 0.5}}, "structure": {"cell": {"a": 10.713, "c": 6.099}, "sites": [["La", "6c", 0.1281, 0.3565, 0], ["Cu", "2a", 0, 0, 0.4748], ["Si", "2b", "1/3", "2/3", 0.5874], ["Se", "2b", "1/3", "2/3", 0.2191], ["Se", "6c", 0.0899, 0.2516, 0.4855], ["Se", "6c", 0.1079, 0.5837, 0.7292]], "relaxed_in": "r²SCAN+rVV10", "starting_structure": "a calculated one from the Materials Project"}, "ground_state": {"method": "r²SCAN+rVV10", "program": "dft", "energy_above_hull_meV_per_atom": 0, "magnetic_order": "none"}, "notes_on_the_results": {"notes": ["As the potential relaxes it, without DFT, the interstitial can rest in several forms. Form A is at (0.07, 0.04, 0.25), with 3 Se at 2.42 to 2.55 Å, 1 more Se at 3.15 Å, 3 La at 3.21 to 3.50 Å and 2 Cu at 2.34 to 2.38 Å. Form B, which is 0.01 eV lower, is at (0.10, 0.47, 0.42), with 4 Se at 2.37 to 2.48 Å and 1 Si at 2.63 Å. Form C, which is as low, is at (0.60, 0.01, 0.00), with 3 Se at 2.29 to 2.33 Å, 3 La at 3.01 to 3.51 Å and 1 Si at 3.29 Å. Form D, which is 0.02 eV higher, is at (0.11, 0.65, 0.36), with 4 Se at 2.41 to 2.51 Å, 1 Si at 2.80 Å and 2 La at 3.00 to 3.15 Å.", "On the potential's interstitial and saddle, r²SCAN+rVV10 found forces of 0.09 eV/Å (rms). Relaxing them in r²SCAN+rVV10 moved atoms by up to 0.16 Å. That took 1 step for the interstitial and 1 step for the saddle.", "Of 14 candidate hops, the potential has a finished band for 11. The search dropped 3 of the 14 beforehand, for lying over about 5 eV halfway or for sliding to another resting place. With no correction for the cell's size, it has the limiting hop's top at 0.03 eV. The lowest hops that this calculation left to the potential are one from form A to form A, of 1.09 Å in the ab plane, with its top at 0.02 eV; one from form B to form C, of 1.01 Å, at 0.06 eV; one from form B to form D, of 1.86 Å, at 0.20 eV.", "Joining hops into one network in all three directions takes 0.37 eV, by a calculation that rests partly on structures which only the potential relaxed.", "In the supercell the potential has 0.02 eV for the saddle that limits its own easiest path, and on the same structures, with no atom moved, a second potential, PET-OMat, has 0.05 eV."]}, "run_times": {"this_property": ["The learned potential PET-MAD, relaxations and nudged elastic bands for an interstitial's hops, then single points of the smaller cell in PET-OMat (49 atoms, at least 11 paths, minima and saddles relaxed again with 289 atoms): 14 min on 16 vCPUs (AMD EPYC).", "The learned potential PET-MAD, finite-difference Hessian to precondition DFT's steps, 7 runs (49 atoms): 32 to 41 s each on 4 vCPUs (AMD EPYC), summing to 4.4 min.", "r²SCAN+rVV10 single point, 14 runs (49 atoms, 1 k-point, charged cell): 23 to 33 s each on 4 vCPUs (AMD EPYC), summing to 6.4 min.", "Together these used 4.5 vCPU-hours."]}}